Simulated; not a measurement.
{"formula": "LiMnPaSe4", "space_group": "Imma", "property": "magnetic ordering temperature, exchange couplings and magnons", "method": {"name": "r²SCAN+rVV10 fit to collinear orders' energies, with a classical Monte Carlo", "program": "The DFT code and UppASD 6.0.2", "known_error": "On insulators in our tests, it came within a quarter of the measured ordering temperature for 8 of 17, and was mostly too high."}, "notes": ["The couplings are from the energies of collinear orders, with the relaxed crystal held. 13 runs were made, in cells of up to 28 atoms. The k-meshes have 30 to 64 points.", "The magnons are from linear spin-wave theory without anisotropy.", "The Curie–Weiss temperature is much rougher than an ordering temperature, and can have the wrong sign where couplings compete.", "A coupling's neighbours are the number of such pairs that an atom of its first site has, on average.", "With the same couplings, quantum spins S would have mean-field and Curie–Weiss temperatures (S + 1)/S times as large as these classical ones.", "For Cr, Mn, Fe and Ni, r²SCAN's couplings are about 1.2 to 2.2 times too strong (judging by Alaei et al., arXiv:2504.15764). Classical spins order too low, which partly hides that in the temperature.", "The values leave out spin–orbit coupling.", "The remaining notes are on the crystal's structure and ground state.", "Few compounds of Pa have been made, so a missing competing phase is likelier than usual.", "Without a U, the gap in r²SCAN+rVV10 of a compound with moments on an open d shell can be several times too narrow.", "With spin–orbit coupling a gap in r²SCAN+rVV10 is usually too narrow, so it needn't be nearer the real one than the gap without.", "r²SCAN+rVV10 can choose the wrong magnetic order, or give one to a crystal that really has none."], "caution": "The crystal's structure or ground state is in some doubt; see the notes after the results.", "values": {"neel_temperature_K": 28, "mean_field_temperature_K": 42, "curie_weiss_temperature_K": -53, "model_keeps_the_order": true, "magnon_bandwidth_meV": 4.6, "fastest_magnon_speed_km_per_s": 3.5, "slowest_magnon_speed_km_per_s": 2.4, "mean_spins_with_what_they_induce_μB": {"Mn": 5.0}, "chief_couplings": [{"pair": "Mn–Mn", "distance_Å": 3.92, "neighbours": 2, "spins": "opposed", "J_meV": -0.91}, {"pair": "Mn–Mn", "distance_Å": 6.75, "neighbours": 4, "spins": "parallel", "J_meV": -0.14}, {"pair": "Mn–Mn", "distance_Å": 7.81, "neighbours": 4, "spins": "opposed", "J_meV": -2.44}, {"pair": "Mn–Mn", "distance_Å": 7.81, "neighbours": 4, "spins": "opposed", "J_meV": -0.16}, {"pair": "Mn–Mn", "distance_Å": 7.84, "neighbours": 2, "spins": "parallel", "J_meV": -0.45}]}, "structure": {"cell": {"a": 7.843, "b": 8.477, "c": 10.506}, "sites": [["Li", "4e", 0, 0.25, 0.6604], ["Mn", "4c", 0.25, 0.25, 0.25], ["Pa", "4a", 0, 0, 0], ["Se", "8h", 0, 0.0345, 0.2575], ["Se", "8i", 0.2349, 0.25, 0.9891]], "relaxed_in": "r²SCAN+rVV10", "starting_structure": "a calculated one from the Alexandria database"}, "ground_state": {"method": "r²SCAN+rVV10", "program": "dft", "energy_above_hull_meV_per_atom": 28, "magnetic_order": "antiferromagnetic"}, "notes_on_the_results": {"notes": ["They are fitted to E = −Σ J e·e over pairs of unit vectors, so a positive J favours parallel spins. There are 5 couplings, out to 7.8 Å, which take in those of longer bonds. The fit misses the energies by 0.10 meV per spin, where those energies span 12 meV per spin.", "All of one atom's couplings add up to: Mn +10.8 meV. In such a sum each counts as positive where it favours this order. In the model, parallel spins lie 12 meV per spin above this order, with the structure held.", "In the model this order is stable against every small turn, so no spiral, canting or other order lies lower.", "The remaining notes are on the crystal's structure and ground state.", "The ground state's band edges weren't searched for again with spin–orbit coupling, so its gap with that may be too wide."]}, "run_times": {"this_property": ["r²SCAN+rVV10 single point, 13 runs (spin-polarised): from 12 s (14 atoms, 4×4×4 k-mesh) to 41 s (28 atoms, 30 k-points) on 16 vCPUs, summing to 4.3 min.", "UppASD, classical Heisenberg Monte Carlo temperature scan with the model's ground state and spin waves (4 spins and 32 couplings per cell, supercells of some thousands of spins): 18 s on 16 vCPUs (Intel Xeon).", "Together these used 74 vCPU-minutes."]}}